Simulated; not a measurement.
{"formula": "Mn3Cr3O8", "space_group": "C2/m", "property": "infrared spectrum", "method": {"name": "r²SCAN+U (U = 1.7 eV on Mn and 1 eV on Cr), from the harmonic vibrations at Γ and the Born charges, with those charges from Berry phases, and with the electronic permittivity in HSE06", "program": "dft", "known_error": "In our tests of r²SCAN on 200 measured infrared and Raman lines of 41 crystals, half of the frequencies were within 1.6% and nine in ten within 7%, soft ones worst, but no intensity was compared with a measurement; none of those tests was on a magnet."}, "notes": ["In our tests HSE06's electronic permittivity was 5% below the measured one in MnO, and 7 to 25% below PBEsol+U's in four oxides.", "By symmetry, the optical modes are 9Ag + 6Bg, seen in Raman spectra alone; and 10Au + 14Bu, seen in infrared spectra alone.", "Only a few kinds of bond are examined in naming a mode's motion, so it may also stretch others.", "The magnetic order has less symmetry than the atoms, and the modes are averaged over its domains, so any splitting that it causes is left out.", "The lines are at their harmonic, transverse frequencies. Stability away from Γ wasn't calculated. Intensities are areas, averaged over directions and for a mole of the formula as it's written. A relative one has the largest as 100, and is null where symmetry forbids the line. Brackets give the direction of the field that is absorbed. Only the main shares of the kinetic energy are given.", "The remaining notes are on the crystal's structure and ground state.", "In our tests on oxides, the gap in r²SCAN with a U missed measured ones by 0.5 eV on average, and was about as often too wide as too narrow.", "r²SCAN+U can choose the wrong magnetic order, or give one to a crystal that really has none."], "caution": "The crystal's structure or ground state is in some doubt; see the notes after the results.", "structure": {"cell": {"a": 10.538, "b": 5.945, "c": 5.922, "beta": 124.95}, "sites": [["Mn", "2a", 0, 0, 0], ["Mn", "4i", 0.3784, 0, 0.6323], ["Cr", "2c", 0, 0, 0.5], ["Cr", "4e", 0.25, 0.25, 0], ["O", "4i", 0.2319, 0, 0.7546], ["O", "4i", 0.2518, 0, 0.2224], ["O", "8j", 0.0177, 0.2212, 0.773]], "relaxed_in": "r²SCAN+U (U = 1.7 eV on Mn and 1 eV on Cr)", "starting_structure": "a calculated one from the Materials Project"}, "values": {"infrared_active_lines": 24, "strongest_line_cm-1": 465, "its_intensity_km_per_mol": 1913, "total_intensity_km_per_mol": 9062, "highest_polar_longitudinal_frequency_cm-1": 710, "lines": [{"frequency_cm-1": 171, "symmetry": "Bu (⊥ b)", "relative_intensity": 0, "raman_active": false, "kinetic_energy": "Mn 55%, Cr 31%"}, {"frequency_cm-1": 183, "symmetry": "Au (∥ b)", "relative_intensity": 4, "raman_active": false, "kinetic_energy": "Mn 49%, Cr 33%, O 18%"}, {"frequency_cm-1": 183, "symmetry": "Bu (⊥ b)", "relative_intensity": 2, "raman_active": false, "kinetic_energy": "Mn 79%"}, {"frequency_cm-1": 184, "symmetry": "Bg", "relative_intensity": null, "raman_active": true, "kinetic_energy": "Mn 93%"}, {"frequency_cm-1": 189, "symmetry": "Ag", "relative_intensity": null, "raman_active": true, "kinetic_energy": "Mn 92%"}, {"frequency_cm-1": 195, "symmetry": "Bu (⊥ b)", "relative_intensity": 3, "raman_active": false, "kinetic_energy": "Mn 49%, Cr 35%, O 16%"}, {"frequency_cm-1": 195, "symmetry": "Au (∥ b)", "relative_intensity": 0, "raman_active": false, "kinetic_energy": "Cr 64%, O 22%"}, {"frequency_cm-1": 196, "symmetry": "Ag", "relative_intensity": null, "raman_active": true, "kinetic_energy": "Mn 89%"}, {"frequency_cm-1": 204, "symmetry": "Au (∥ b)", "relative_intensity": 0, "raman_active": false, "kinetic_energy": "Cr 51%, Mn 27%, O 22%"}, {"frequency_cm-1": 270, "symmetry": "Bu (⊥ b)", "relative_intensity": 6, "raman_active": false, "kinetic_energy": "Cr 54%, Mn 30%, O 16%"}, {"frequency_cm-1": 299, "symmetry": "Au (∥ b)", "relative_intensity": 0, "raman_active": false, "kinetic_energy": "Cr 72%, Mn 24%"}, {"frequency_cm-1": 325, "symmetry": "Ag", "relative_intensity": null, "raman_active": true, "kinetic_energy": "O 96%", "motion": "stretches Mn–O"}, {"frequency_cm-1": 335, "symmetry": "Bu (⊥ b)", "relative_intensity": 23, "raman_active": false, "kinetic_energy": "Cr 38%, O 33%, Mn 29%", "motion": "stretches Mn–O"}, {"frequency_cm-1": 337, "symmetry": "Bg", "relative_intensity": null, "raman_active": true, "kinetic_energy": "O 99%", "motion": "stretches Mn–O"}, {"frequency_cm-1": 358, "symmetry": "Au (∥ b)", "relative_intensity": 8, "raman_active": false, "kinetic_energy": "Cr 60%, Mn 29%"}, {"frequency_cm-1": 362, "symmetry": "Bu (⊥ b)", "relative_intensity": 2, "raman_active": false, "kinetic_energy": "Cr 53%, Mn 32%, O 15%"}, {"frequency_cm-1": 389, "symmetry": "Bu (⊥ b)", "relative_intensity": 27, "raman_active": false, "kinetic_energy": "Cr 51%, O 36%"}, {"frequency_cm-1": 411, "symmetry": "Bg", "relative_intensity": null, "raman_active": true, "kinetic_energy": "O 100%", "motion": "stretches Cr–O"}, {"frequency_cm-1": 431, "symmetry": "Ag", "relative_intensity": null, "raman_active": true, "kinetic_energy": "O 100%", "motion": "stretches Cr–O"}, {"frequency_cm-1": 432, "symmetry": "Bg", "relative_intensity": null, "raman_active": true, "kinetic_energy": "O 100%", "motion": "stretches Cr–O"}, {"frequency_cm-1": 435, "symmetry": "Au (∥ b)", "relative_intensity": 0, "raman_active": false, "kinetic_energy": "O 76%, Cr 24%", "motion": "stretches Cr–O"}, {"frequency_cm-1": 443, "symmetry": "Au (∥ b)", "relative_intensity": 3, "raman_active": false, "kinetic_energy": "O 81%, Cr 16%", "motion": "stretches Cr–O"}, {"frequency_cm-1": 445, "symmetry": "Bu (⊥ b)", "relative_intensity": 18, "raman_active": false, "kinetic_energy": "Cr 53%, O 33%", "motion": "stretches Cr–O"}, {"frequency_cm-1": 453, "symmetry": "Bu (⊥ b)", "relative_intensity": 52, "raman_active": false, "kinetic_energy": "O 76%, Cr 23%", "motion": "stretches Cr–O"}, {"frequency_cm-1": 458, "symmetry": "Bu (⊥ b)", "relative_intensity": 45, "raman_active": false, "kinetic_energy": "O 58%, Cr 39%", "motion": "stretches Cr–O"}, {"frequency_cm-1": 465, "symmetry": "Au (∥ b)", "relative_intensity": 100, "raman_active": false, "kinetic_energy": "O 66%, Cr 31%", "motion": "stretches Cr–O"}, {"frequency_cm-1": 480, "symmetry": "Ag", "relative_intensity": null, "raman_active": true, "kinetic_energy": "O 95%", "motion": "stretches Cr–O and Mn–O"}, {"frequency_cm-1": 485, "symmetry": "Au (∥ b)", "relative_intensity": 0, "raman_active": false, "kinetic_energy": "O 93%", "motion": "stretches Cr–O and Mn–O"}, {"frequency_cm-1": 485, "symmetry": "Bu (⊥ b)", "relative_intensity": 64, "raman_active": false, "kinetic_energy": "O 80%", "motion": "stretches Mn–O and Cr–O"}, {"frequency_cm-1": 488, "symmetry": "Bg", "relative_intensity": null, "raman_active": true, "kinetic_energy": "O 95%", "motion": "stretches Mn–O and Cr–O"}, {"frequency_cm-1": 499, "symmetry": "Ag", "relative_intensity": null, "raman_active": true, "kinetic_energy": "O 95%", "motion": "stretches Cr–O and Mn–O"}, {"frequency_cm-1": 558, "symmetry": "Ag", "relative_intensity": null, "raman_active": true, "kinetic_energy": "O 97%", "motion": "stretches Mn–O"}, {"frequency_cm-1": 573, "symmetry": "Bg", "relative_intensity": null, "raman_active": true, "kinetic_energy": "O 99%", "motion": "stretches Cr–O"}, {"frequency_cm-1": 578, "symmetry": "Bu (⊥ b)", "relative_intensity": 25, "raman_active": false, "kinetic_energy": "O 79%, Cr 16%", "motion": "stretches Mn–O and Cr–O"}, {"frequency_cm-1": 582, "symmetry": "Au (∥ b)", "relative_intensity": 35, "raman_active": false, "kinetic_energy": "O 77%", "motion": "stretches Mn–O"}, {"frequency_cm-1": 583, "symmetry": "Bu (⊥ b)", "relative_intensity": 47, "raman_active": false, "kinetic_energy": "O 80%, Cr 17%", "motion": "stretches Mn–O and Cr–O"}, {"frequency_cm-1": 598, "symmetry": "Ag", "relative_intensity": null, "raman_active": true, "kinetic_energy": "O 97%", "motion": "stretches Cr–O and Mn–O"}, {"frequency_cm-1": 627, "symmetry": "Bu (⊥ b)", "relative_intensity": 7, "raman_active": false, "kinetic_energy": "O 94%", "motion": "stretches Mn–O and Cr–O"}, {"frequency_cm-1": 661, "symmetry": "Ag", "relative_intensity": null, "raman_active": true, "kinetic_energy": "O 100%", "motion": "stretches Mn–O and Cr–O"}]}, "ground_state": {"method": "r²SCAN+U", "program": "dft", "energy_above_hull_meV_per_atom": 9, "magnetic_order": "antiferromagnetic"}, "notes_on_the_results": {"notes": ["The Born charges, as means over directions and each element's atoms, are 2.53 for Mn, 2.98 for Cr and −2.07 for O. A line's dipole needn't follow from the mean Born charges, since their principal values run from 2.19 to 4.44 for Mn, from 2.00 to 4.59 for Cr and from −2.47 to −1.72 for O.", "The remaining notes are on the crystal's structure and ground state.", "In rougher runs, whose k-points may differ, another magnetic order lies only 2.1 meV per Mn or Cr atom above the one that is given, and has a gap in r²SCAN+U that is about 0.4 eV narrower.", "In its magnetic order, a distortion shifts atoms by up to 0.01 Å, which is averaged out in the structure that is given."]}, "run_times": {"this_property": ["r²SCAN+U finite-difference Γ-point phonons with their ground state (28 atoms, 72 k-points, spin-polarised): 29 min on 16 vCPUs (Intel Xeon).", "r²SCAN+U single point with Berry-phase polarisation, 43 runs (28 atoms, 245 k-points, spin-polarised): 78 s to 5.7 min each on 16 vCPUs, summing to 2.7 h.", "HSE06 single point (28 atoms, 24 k-points, spin-polarised): 6.9 min on 16 vCPUs (Intel Xeon).", "HSE06 DFPT permittivity and Born charges with their ground state (28 atoms, 24 k-points, further k-points of its own for the field's response, spin-polarised): 12 min on 32 vCPUs (Intel Xeon).", "Together these used 60 vCPU-hours."]}}